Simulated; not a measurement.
{"material": "amorphous Y₀.₇Ga₀.₃O₀.₉₁N₀.₃₉ on 4H-SiC", "family": "amorphous insulators on GaN and silicon carbide", "design": {"channel": "4H-SiC", "host": "Y", "guest": "Ga", "share": 0.3, "nitrogen": 0.3}, "what": "one periodic stack of amorphous Y₀.₇Ga₀.₃O₀.₉₁N₀.₃₉ and 4H-SiC(0001), with two interfaces", "formula": "Ga13Y31C120H24N20O48Si120", "method": "Quenched from the melt with the learned potential PET-MAD, and partly relaxed in r²SCAN with the channel's inner planes held. The barriers use this stack's line-up, HSE06 edges for the channel, and dielectric-dependent PBE0 edges for the vibrating glass. The channel is two mirrored halves, whose backs are capped with hydrogen and face each other across a gap.", "check_against_measurements": {"summary": "Barriers for holes were compared with 18 photoemission values from three groups, mostly of simple oxides on GaN. A change of insulator within one group's values was 0.63 eV off, against 1.03 eV for predicting no change, but among the metal oxides alone it was hardly better than predicting no change. Barriers for electrons failed the same check (1.6 eV off, no better than no change), and oxynitrides, the interface's own dipole and the other properties are unchecked.", "properties": {"barrier for holes": {"bar": "missed, with an error in a change of 0.63 eV, where 0.5 was allowed and predicting no change gives 1.03", "least_change_taken_as_resolved": "0.65 eV"}}, "failed": {"barrier for electrons": "an error in a change of 1.63 eV, against a bar of 0.50 and 1.60 for predicting no change"}}, "known_limit": "Against 12 measured cases on GaN and SiC, ten of this method's conduction edges were within about 0.8 eV, as often high as low. MgO's was about 3 eV too low, and that of an oxide of Al and Ti 1.5 eV too high. So a change in the barrier for electrons between insulators was no better than predicting none.", "caveats": ["By our own rule, a cell is partly crystallised if its cations' strongest Bragg peak is over half a perfect crystal's. Glassy ones have 0.15 to 0.4 of it, and some lie between.", "The hybrid's gaps of these glasses can miss those of real films by about 2 eV either way. Silica's is 9.9 eV against a measured 8.9 (Afanas'ev and Stesmans, 2000), and MgO's barriers on GaN are 2.3 eV for holes and 0.1 for electrons, against a measured 1.2 and 2.8 (Supardan and colleagues, 2019)."], "quench_ps": 13.8, "partly_crystallised": false, "strongest_bragg_peak_of_the_cations": 0.26, "barriers_ev": {"electrons": 0.42, "holes": 0.378}, "r2scan_gap_at_one_k_point_ev": 0.67, "largest_force_left_ev_angstrom": 0.089, "structure_from_learned_potential": {"lattice_angstrom": [[9.228, 5.328, 0.0], [-9.228, 5.328, 0.0], [0.0, 0.0, 46.457]], "sites_fractional": [["Si", 0.9987, 0.506, 0.5884], ["Si", 0.1697, 0.8387, 0.5889], ["Si", 0.0015, 0.006, 0.5904], ["Si", 0.1619, 0.3351, 0.5896], ["Si", 0.3328, 0.6671, 0.5934], ["Si", 0.3309, 0.1757, 0.5897], ["Si", 0.5007, 0.5034, 0.5908], ["Si", 0.6729, 0.8435, 0.5913], ["Si", 0.4973, 0.0048, 0.5905], ["Si", 0.6664, 0.3395, 0.591], ["Si", 0.8395, 0.6758, 0.5908], ["Si", 0.8329, 0.1715, 0.5871], ["C", 0.1695, 0.67, 0.5769], ["C", 0.335, 0.0078, 0.5765], ["C", 0.1645, 0.1718, 0.5759], ["C", 0.3322, 0.5016, 0.5776], ["C", 0.4998, 0.837, 0.5782], ["C", 0.5014, 0.339, 0.5766], ["C", 0.6686, 0.6728, 0.5781], ["C", 0.8349, 0.0053, 0.576], ["C", 0.6643, 0.1705, 0.5767], ["C", 0.8319, 0.5051, 0.5764], ["C", 0.0027, 0.8394, 0.5761], ["C", 0.999, 0.3382, 0.5755], ["Si", 0.1677, 0.6672, 0.536], ["Si", 0.3339, 0.0015, 0.5357], ["Si", 0.1663, 0.1675, 0.5356], ["Si", 0.3332, 0.5004, 0.5363], ["Si", 0.4996, 0.8336, 0.5366], ["Si", 0.5004, 0.3347, 0.5359], ["Si", 0.6669, 0.6678, 0.5365], ["Si", 0.8333, 0.0002, 0.5355], ["Si", 0.6655, 0.167, 0.5356], ["Si", 0.8326, 0.501, 0.5358], ["Si", 0.0002, 0.8342, 0.5357], ["Si", 0.0002, 0.3341, 0.5351], ["C", 0.1667, 0.5, 0.5223], ["C", 0.3333, 0.8333, 0.5223], ["C", 0.1667, 1.0, 0.5223], ["C", 0.3333, 0.3333, 0.5223], ["C", 0.5, 0.6667, 0.5223], ["C", 0.5, 0.1667, 0.5223], ["C", 0.6667, 0.5, 0.5223], ["C", 0.8333, 0.8333, 0.5223], ["C", 0.6667, 1.0, 0.5223], ["C", 0.8333, 0.3333, 0.5223], ["C", 0.0, 0.6667, 0.5223], ["C", 0.0, 0.1667, 0.5223], ["Si", 0.1667, 0.5, 0.4815], ["Si", 0.3333, 0.8333, 0.4815], ["Si", 0.1667, 1.0, 0.4815], ["Si", 0.3333, 0.3333, 0.4815], ["Si", 0.5, 0.6667, 0.4815], ["Si", 0.5, 0.1667, 0.4815], ["Si", 0.6667, 0.5, 0.4815], ["Si", 0.8333, 0.8333, 0.4815], ["Si", 0.6667, 1.0, 0.4815], ["Si", 0.8333, 0.3333, 0.4815], ["Si", 0.0, 0.6667, 0.4815], ["Si", 0.0, 0.1667, 0.4815], ["C", 0.1667, 0.6667, 0.4679], ["C", 0.3333, 0.0, 0.4679], ["C", 0.1667, 0.1667, 0.4679], ["C", 0.3333, 0.5, 0.4679], ["C", 0.5, 0.8333, 0.4679], ["C", 0.5, 0.3333, 0.4679], ["C", 0.6667, 0.6667, 0.4679], ["C", 0.8333, 0.0, 0.4679], ["C", 0.6667, 0.1667, 0.4679], ["C", 0.8333, 0.5, 0.4679], ["C", 0.0, 0.8333, 0.4679], ["C", 0.0, 0.3333, 0.4679], ["Si", 0.1667, 0.6667, 0.4273], ["Si", 0.3333, 0.0, 0.4273], ["Si", 0.1667, 0.1667, 0.4273], ["Si", 0.3333, 0.5, 0.4273], ["Si", 0.5, 0.8333, 0.4273], ["Si", 0.5, 0.3333, 0.4273], ["Si", 0.6667, 0.6667, 0.4273], ["Si", 0.8333, 0.0, 0.4273], ["Si", 0.6667, 0.1667, 0.4273], ["Si", 0.8333, 0.5, 0.4273], ["Si", 0.0, 0.8333, 0.4273], ["Si", 0.0, 0.3333, 0.4273], ["C", 1.0, 0.5, 0.4139], ["C", 0.1667, 0.8333, 0.4139], ["C", 0.0, 0.0, 0.4139], ["C", 0.1667, 0.3333, 0.4139], ["C", 0.3333, 0.6667, 0.4139], ["C", 0.3333, 0.1667, 0.4139], ["C", 0.5, 0.5, 0.4139], ["C", 0.6667, 0.8333, 0.4139], ["C", 0.5, 1.0, 0.4139], ["C", 0.6667, 0.3333, 0.4139], ["C", 0.8333, 0.6667, 0.4139], ["C", 0.8333, 0.1667, 0.4139], ["Si", 1.0, 0.5, 0.3731], ["Si", 0.1667, 0.8333, 0.3731], ["Si", 0.0, 0.0, 0.3731], ["Si", 0.1667, 0.3333, 0.3731], ["Si", 0.3333, 0.6667, 0.3731], ["Si", 0.3333, 0.1667, 0.3731], ["Si", 0.5, 0.5, 0.3731], ["Si", 0.6667, 0.8333, 0.3731], ["Si", 0.5, 1.0, 0.3731], ["Si", 0.6667, 0.3333, 0.3731], ["Si", 0.8333, 0.6667, 0.3731], ["Si", 0.8333, 0.1667, 0.3731], ["C", 0.1667, 0.6667, 0.3595], ["C", 0.3333, 0.0, 0.3595], ["C", 0.1667, 0.1667, 0.3595], ["C", 0.3333, 0.5, 0.3595], ["C", 0.5, 0.8333, 0.3595], ["C", 0.5, 0.3333, 0.3595], ["C", 0.6667, 0.6667, 0.3595], ["C", 0.8333, 0.0, 0.3595], ["C", 0.6667, 0.1667, 0.3595], ["C", 0.8333, 0.5, 0.3595], ["C", 0.0, 0.8333, 0.3595], ["C", 0.0, 0.3333, 0.3595], ["H", 0.1667, 0.6667, 0.3365], ["H", 0.3333, 0.0, 0.3365], ["H", 0.1667, 0.1667, 0.3365], ["H", 0.3333, 0.5, 0.3365], ["H", 0.5, 0.8333, 0.3365], ["H", 0.5, 0.3333, 0.3365], ["H", 0.6667, 0.6667, 0.3365], ["H", 0.8333, 0.0, 0.3365], ["H", 0.6667, 0.1667, 0.3365], ["H", 0.8333, 0.5, 0.3365], ["H", 0.0, 0.8333, 0.3365], ["H", 0.0, 0.3333, 0.3365], ["Si", 0.999, 0.4999, 0.0026], ["Si", 0.1632, 0.831, 0.9994], ["Si", 0.9936, 0.994, 0.9962], ["Si", 0.1705, 0.3311, 0.9998], ["Si", 0.3276, 0.6636, 0.9984], ["Si", 0.3272, 0.1618, 0.0016], ["Si", 0.4986, 0.5006, 0.9965], ["Si", 0.6636, 0.8308, 0.9985], ["Si", 0.4955, 0.9951, 0.998], ["Si", 0.6654, 0.3306, 0.008], ["Si", 0.8289, 0.6623, 0.9988], ["Si", 0.8432, 0.175, 0.0008], ["C", 0.1652, 0.6674, 0.0142], ["C", 0.3322, 0.9973, 0.0127], ["C", 0.1611, 0.1595, 0.0136], ["C", 0.3351, 0.5005, 0.0133], ["C", 0.4971, 0.8319, 0.0126], ["C", 0.4973, 0.332, 0.0121], ["C", 0.6648, 0.6648, 0.0128], ["C", 0.8313, 1.0, 0.0125], ["C", 0.665, 0.1627, 0.013], ["C", 0.8302, 0.4979, 0.0148], ["C", 0.9966, 0.83, 0.0127], ["C", 0.0051, 0.337, 0.015], ["Si", 0.1672, 0.667, 0.0543], ["Si", 0.3325, 0.9989, 0.0541], ["Si", 0.1651, 0.1646, 0.054], ["Si", 0.3343, 0.5011, 0.0535], ["Si", 0.4994, 0.8326, 0.0534], ["Si", 0.4985, 0.3338, 0.0546], ["Si", 0.666, 0.667, 0.0533], ["Si", 0.8335, 0.9994, 0.0533], ["Si", 0.6663, 0.1646, 0.0548], ["Si", 0.8334, 0.5009, 0.0554], ["Si", 0.9991, 0.8333, 0.0534], ["Si", 0.0019, 0.334, 0.0547], ["C", 0.1667, 0.5, 0.0676], ["C", 0.3333, 0.8333, 0.0676], ["C", 0.1667, 1.0, 0.0676], ["C", 0.3333, 0.3333, 0.0676], ["C", 0.5, 0.6667, 0.0676], ["C", 0.5, 0.1667, 0.0676], ["C", 0.6667, 0.5, 0.0676], ["C", 0.8333, 0.8333, 0.0676], ["C", 0.6667, 1.0, 0.0676], ["C", 0.8333, 0.3333, 0.0676], ["C", 0.0, 0.6667, 0.0676], ["C", 0.0, 0.1667, 0.0676], ["Si", 0.1667, 0.5, 0.1084], ["Si", 0.3333, 0.8333, 0.1084], ["Si", 0.1667, 1.0, 0.1084], ["Si", 0.3333, 0.3333, 0.1084], ["Si", 0.5, 0.6667, 0.1084], ["Si", 0.5, 0.1667, 0.1084], ["Si", 0.6667, 0.5, 0.1084], ["Si", 0.8333, 0.8333, 0.1084], ["Si", 0.6667, 1.0, 0.1084], ["Si", 0.8333, 0.3333, 0.1084], ["Si", 0.0, 0.6667, 0.1084], ["Si", 0.0, 0.1667, 0.1084], ["C", 0.1667, 0.6667, 0.122], ["C", 0.3333, 0.0, 0.122], ["C", 0.1667, 0.1667, 0.122], ["C", 0.3333, 0.5, 0.122], ["C", 0.5, 0.8333, 0.122], ["C", 0.5, 0.3333, 0.122], ["C", 0.6667, 0.6667, 0.122], ["C", 0.8333, 0.0, 0.122], ["C", 0.6667, 0.1667, 0.122], ["C", 0.8333, 0.5, 0.122], ["C", 0.0, 0.8333, 0.122], ["C", 0.0, 0.3333, 0.122], ["Si", 0.1667, 0.6667, 0.1626], ["Si", 0.3333, 0.0, 0.1626], ["Si", 0.1667, 0.1667, 0.1626], ["Si", 0.3333, 0.5, 0.1626], ["Si", 0.5, 0.8333, 0.1626], ["Si", 0.5, 0.3333, 0.1626], ["Si", 0.6667, 0.6667, 0.1626], ["Si", 0.8333, 0.0, 0.1626], ["Si", 0.6667, 0.1667, 0.1626], ["Si", 0.8333, 0.5, 0.1626], ["Si", 0.0, 0.8333, 0.1626], ["Si", 0.0, 0.3333, 0.1626], ["C", 1.0, 0.5, 0.176], ["C", 0.1667, 0.8333, 0.176], ["C", 0.0, 0.0, 0.176], ["C", 0.1667, 0.3333, 0.176], ["C", 0.3333, 0.6667, 0.176], ["C", 0.3333, 0.1667, 0.176], ["C", 0.5, 0.5, 0.176], ["C", 0.6667, 0.8333, 0.176], ["C", 0.5, 1.0, 0.176], ["C", 0.6667, 0.3333, 0.176], ["C", 0.8333, 0.6667, 0.176], ["C", 0.8333, 0.1667, 0.176], ["Si", 1.0, 0.5, 0.2168], ["Si", 0.1667, 0.8333, 0.2168], ["Si", 0.0, 0.0, 0.2168], ["Si", 0.1667, 0.3333, 0.2168], ["Si", 0.3333, 0.6667, 0.2168], ["Si", 0.3333, 0.1667, 0.2168], ["Si", 0.5, 0.5, 0.2168], ["Si", 0.6667, 0.8333, 0.2168], ["Si", 0.5, 1.0, 0.2168], ["Si", 0.6667, 0.3333, 0.2168], ["Si", 0.8333, 0.6667, 0.2168], ["Si", 0.8333, 0.1667, 0.2168], ["C", 0.1667, 0.6667, 0.2304], ["C", 0.3333, 0.0, 0.2304], ["C", 0.1667, 0.1667, 0.2304], ["C", 0.3333, 0.5, 0.2304], ["C", 0.5, 0.8333, 0.2304], ["C", 0.5, 0.3333, 0.2304], ["C", 0.6667, 0.6667, 0.2304], ["C", 0.8333, 0.0, 0.2304], ["C", 0.6667, 0.1667, 0.2304], ["C", 0.8333, 0.5, 0.2304], ["C", 0.0, 0.8333, 0.2304], ["C", 0.0, 0.3333, 0.2304], ["H", 0.1667, 0.6667, 0.2534], ["H", 0.3333, 0.0, 0.2534], ["H", 0.1667, 0.1667, 0.2534], ["H", 0.3333, 0.5, 0.2534], ["H", 0.5, 0.8333, 0.2534], ["H", 0.5, 0.3333, 0.2534], ["H", 0.6667, 0.6667, 0.2534], ["H", 0.8333, 0.0, 0.2534], ["H", 0.6667, 0.1667, 0.2534], ["H", 0.8333, 0.5, 0.2534], ["H", 0.0, 0.8333, 0.2534], ["H", 0.0, 0.3333, 0.2534], ["O", 0.8319, 0.1778, 0.6234], ["N", 0.4372, 0.6647, 0.7488], ["O", 0.3929, 0.3278, 0.746], ["O", 0.9875, 0.4953, 0.6236], ["O", 0.167, 0.9284, 0.7466], ["N", 0.7538, 0.711, 0.9064], ["Y", 0.3049, 0.43, 0.6597], ["Y", 0.1151, 0.4511, 0.9409], ["N", 0.5286, 0.6462, 0.6818], ["O", 0.427, 0.6818, 0.9073], ["O", 0.9472, 0.693, 0.7933], ["N", 0.8266, 0.6469, 0.9621], ["Ga", 0.6435, 0.1458, 0.8874], ["O", 0.9255, 0.3937, 0.7958], ["N", 0.3186, 0.6629, 0.9617], ["N", 0.9315, 0.371, 0.6785], ["O", 0.7267, 0.2569, 0.8554], ["Y", 0.614, 0.4601, 0.9226], ["O", 0.2677, 0.2995, 0.8431], ["Y", 0.6979, 0.2116, 0.8122], ["Y", 0.2789, 0.4846, 0.8691], ["Y", 0.9695, 0.8036, 0.8782], ["O", 0.2804, 0.0072, 0.6761], ["Ga", 0.48, 0.6536, 0.9461], ["Y", 0.4618, 0.1946, 0.6566], ["Y", 0.3949, 0.2937, 0.7977], ["O", 0.392, 0.2915, 0.9056], ["Y", 0.9374, 0.7649, 0.7266], ["N", 0.3401, 0.6599, 0.6307], ["N", 0.7489, 0.0409, 0.8952], ["Ga", 0.0649, 0.5377, 0.7], ["O", 0.2897, 0.6746, 0.8451], ["O", 0.1629, 0.1331, 0.794], ["Y", 0.7445, 0.6159, 0.8204], ["N", 0.7797, 0.8762, 0.733], ["O", 0.0817, 0.2079, 0.7328], ["O", 0.004, 0.9528, 0.6945], ["O", 0.3683, 0.3046, 0.6853], ["O", 0.0037, 0.0102, 0.6249], ["Y", 0.835, 0.4631, 0.762], ["Y", 0.4308, 0.6712, 0.8074], ["Ga", 0.7501, 0.9157, 0.8147], ["O", 0.7727, 0.2416, 0.7375], ["O", 0.9858, 0.5069, 0.968], ["Y", 0.5768, 0.4754, 0.7086], ["O", 0.9072, 0.5953, 0.8522], ["Ga", 0.4237, 0.6865, 0.7089], ["O", 0.4228, 0.1153, 0.8176], ["O", 0.2648, 0.4438, 0.7929], ["O", 0.7214, 0.5847, 0.7448], ["O", 0.4411, 0.0095, 0.8877], ["Ga", 0.9796, 0.3382, 0.6423], ["Y", 0.0689, 0.5979, 0.8204], ["N", 0.5031, 0.4984, 0.9601], ["Y", 0.7623, 0.8633, 0.6865], ["Y", 0.6346, 0.7888, 0.8767], ["O", 0.7136, 0.3159, 0.9112], ["Ga", 0.7609, 0.24, 0.698], ["O", 0.6498, 0.3945, 0.7983], ["Y", 0.8326, 0.5181, 0.6566], ["O", 0.7976, 0.6612, 0.6873], ["N", 0.8421, 0.1002, 0.799], ["N", 0.6589, 0.7356, 0.7951], ["Y", 0.2625, 0.7848, 0.7471], ["O", 0.185, 0.8461, 0.6235], ["Ga", 0.5259, 0.6907, 0.6418], ["O", 0.65, 0.3314, 0.6884], ["Y", 0.2979, 0.8116, 0.66], ["N", 0.9844, 0.983, 0.9596], ["Y", 0.2869, 0.1438, 0.8689], ["O", 0.3267, 0.195, 0.624], ["N", 0.0687, 0.3329, 0.9005], ["O", 0.4959, 0.9976, 0.9625], ["Y", 0.2149, 0.1146, 0.7159], ["O", 0.5099, 0.5959, 0.847], ["Ga", 0.9939, 0.6646, 0.9458], ["O", 0.6645, 0.3406, 0.6264], ["O", 0.2671, 0.794, 0.7952], ["O", 0.3734, 0.826, 0.7046], ["O", 0.854, 0.2064, 0.9667], ["N", 0.6848, 0.8612, 0.6292], ["Y", 0.3787, 0.9101, 0.8419], ["N", 0.0412, 0.6031, 0.736], ["Y", 0.3135, 0.8166, 0.9273], ["Y", 0.1869, 0.1662, 0.9361], ["O", 0.0622, 0.4182, 0.8465], ["O", 0.2323, 0.5134, 0.6989], ["O", 0.0702, 0.6843, 0.6746], ["O", 0.8224, 0.8381, 0.8453], ["O", 0.4997, 0.5096, 0.6268], ["Y", 0.0691, 0.265, 0.8148], ["N", 0.6582, 0.8253, 0.961], ["O", 0.6996, 0.0544, 0.6806], ["O", 0.1369, 0.3307, 0.6259], ["O", 0.8598, 0.6865, 0.6258], ["N", 0.0778, 0.66, 0.911], ["Y", 0.9213, 0.4334, 0.8815], ["O", 0.1677, 0.8273, 0.964], ["N", 0.175, 0.3197, 0.9644], ["O", 0.5797, 0.9073, 0.8322], ["N", 0.074, 0.0478, 0.8928], ["Ga", 0.6425, 0.728, 0.7556], ["Y", 0.7032, 0.0386, 0.9421], ["Y", 0.0498, 0.8845, 0.6534], ["O", 0.5029, 0.0153, 0.6279], ["Ga", 0.9572, 0.1348, 0.8925], ["O", 0.1644, 0.9052, 0.8463], ["Y", 0.1375, 0.9238, 0.7977], ["Ga", 0.8206, 0.8082, 0.9434], ["Y", 0.8665, 0.0999, 0.7505], ["Y", 0.2525, 0.4211, 0.7464], ["Ga", 0.6748, 0.0239, 0.6416]]}, "structure_after_r2scan": {"lattice_angstrom": [[9.228, 5.328, 0.0], [-9.228, 5.328, 0.0], [0.0, 0.0, 46.457]], "sites_fractional": [["Si", 0.9984, 0.5023, 0.5885], ["Si", 0.1705, 0.835, 0.5889], ["Si", 0.0013, 0.004, 0.5901], ["Si", 0.1623, 0.3327, 0.5891], ["Si", 0.3324, 0.6644, 0.5929], ["Si", 0.3307, 0.1725, 0.5899], ["Si", 0.5, 0.4997, 0.5901], ["Si", 0.672, 0.8389, 0.5909], ["Si", 0.4983, 0.0018, 0.5904], ["Si", 0.6655, 0.3356, 0.5906], ["Si", 0.8391, 0.6719, 0.5909], ["Si", 0.8326, 0.1683, 0.587], ["C", 0.1683, 0.6666, 0.5766], ["C", 0.3351, 0.0051, 0.5767], ["C", 0.165, 0.1693, 0.5758], ["C", 0.3322, 0.4993, 0.5771], ["C", 0.4998, 0.8345, 0.5779], ["C", 0.5006, 0.3354, 0.5764], ["C", 0.6687, 0.6694, 0.5778], ["C", 0.8344, 0.0024, 0.5759], ["C", 0.6647, 0.1679, 0.5765], ["C", 0.8319, 0.5021, 0.5765], ["C", 0.003, 0.8369, 0.5764], ["C", 0.9988, 0.3353, 0.5754], ["Si", 0.1674, 0.6665, 0.536], ["Si", 0.334, 0.0012, 0.5359], ["Si", 0.1664, 0.1671, 0.5356], ["Si", 0.333, 0.4999, 0.5362], ["Si", 0.4995, 0.8332, 0.5366], ["Si", 0.5002, 0.3339, 0.5359], ["Si", 0.6671, 0.6672, 0.5364], ["Si", 0.8332, 0.9997, 0.5355], ["Si", 0.6656, 0.1666, 0.5356], ["Si", 0.8326, 0.5005, 0.5359], ["Si", 0.0004, 0.8338, 0.5359], ["Si", 0.0, 0.3336, 0.5351], ["C", 0.1667, 0.5, 0.5223], ["C", 0.3333, 0.8333, 0.5223], ["C", 0.1667, 1.0, 0.5223], ["C", 0.3333, 0.3333, 0.5223], ["C", 0.5, 0.6667, 0.5223], ["C", 0.5, 0.1667, 0.5223], ["C", 0.6667, 0.5, 0.5223], ["C", 0.8333, 0.8333, 0.5223], ["C", 0.6667, 1.0, 0.5223], ["C", 0.8333, 0.3333, 0.5223], ["C", 0.0, 0.6667, 0.5223], ["C", 0.0, 0.1667, 0.5223], ["Si", 0.1667, 0.5, 0.4815], ["Si", 0.3333, 0.8333, 0.4815], ["Si", 0.1667, 1.0, 0.4815], ["Si", 0.3333, 0.3333, 0.4815], ["Si", 0.5, 0.6667, 0.4815], ["Si", 0.5, 0.1667, 0.4815], ["Si", 0.6667, 0.5, 0.4815], ["Si", 0.8333, 0.8333, 0.4815], ["Si", 0.6667, 1.0, 0.4815], ["Si", 0.8333, 0.3333, 0.4815], ["Si", 0.0, 0.6667, 0.4815], ["Si", 0.0, 0.1667, 0.4815], ["C", 0.1667, 0.6667, 0.4679], ["C", 0.3333, 0.0, 0.4679], ["C", 0.1667, 0.1667, 0.4679], ["C", 0.3333, 0.5, 0.4679], ["C", 0.5, 0.8333, 0.4679], ["C", 0.5, 0.3333, 0.4679], ["C", 0.6667, 0.6667, 0.4679], ["C", 0.8333, 0.0, 0.4679], ["C", 0.6667, 0.1667, 0.4679], ["C", 0.8333, 0.5, 0.4679], ["C", 0.0, 0.8333, 0.4679], ["C", 0.0, 0.3333, 0.4679], ["Si", 0.1667, 0.6667, 0.4273], ["Si", 0.3333, 0.0, 0.4273], ["Si", 0.1667, 0.1667, 0.4273], ["Si", 0.3333, 0.5, 0.4273], ["Si", 0.5, 0.8333, 0.4273], ["Si", 0.5, 0.3333, 0.4273], ["Si", 0.6667, 0.6667, 0.4273], ["Si", 0.8333, 0.0, 0.4273], ["Si", 0.6667, 0.1667, 0.4273], ["Si", 0.8333, 0.5, 0.4273], ["Si", 0.0, 0.8333, 0.4273], ["Si", 0.0, 0.3333, 0.4273], ["C", 1.0, 0.5, 0.4139], ["C", 0.1667, 0.8333, 0.4139], ["C", 0.0, 0.0, 0.4139], ["C", 0.1667, 0.3333, 0.4139], ["C", 0.3333, 0.6667, 0.4139], ["C", 0.3333, 0.1667, 0.4139], ["C", 0.5, 0.5, 0.4139], ["C", 0.6667, 0.8333, 0.4139], ["C", 0.5, 1.0, 0.4139], ["C", 0.6667, 0.3333, 0.4139], ["C", 0.8333, 0.6667, 0.4139], ["C", 0.8333, 0.1667, 0.4139], ["Si", 1.0, 0.5, 0.3731], ["Si", 0.1667, 0.8333, 0.3731], ["Si", 0.0, 0.0, 0.3731], ["Si", 0.1667, 0.3333, 0.3731], ["Si", 0.3333, 0.6667, 0.3731], ["Si", 0.3333, 0.1667, 0.3731], ["Si", 0.5, 0.5, 0.3731], ["Si", 0.6667, 0.8333, 0.3731], ["Si", 0.5, 1.0, 0.3731], ["Si", 0.6667, 0.3333, 0.3731], ["Si", 0.8333, 0.6667, 0.3731], ["Si", 0.8333, 0.1667, 0.3731], ["C", 0.1667, 0.6667, 0.3595], ["C", 0.3333, 0.0, 0.3595], ["C", 0.1667, 0.1667, 0.3595], ["C", 0.3333, 0.5, 0.3595], ["C", 0.5, 0.8333, 0.3595], ["C", 0.5, 0.3333, 0.3595], ["C", 0.6667, 0.6667, 0.3595], ["C", 0.8333, 0.0, 0.3595], ["C", 0.6667, 0.1667, 0.3595], ["C", 0.8333, 0.5, 0.3595], ["C", 0.0, 0.8333, 0.3595], ["C", 0.0, 0.3333, 0.3595], ["H", 0.1667, 0.6667, 0.3365], ["H", 0.3333, 0.0, 0.3365], ["H", 0.1667, 0.1667, 0.3365], ["H", 0.3333, 0.5, 0.3365], ["H", 0.5, 0.8333, 0.3365], ["H", 0.5, 0.3333, 0.3365], ["H", 0.6667, 0.6667, 0.3365], ["H", 0.8333, 0.0, 0.3365], ["H", 0.6667, 0.1667, 0.3365], ["H", 0.8333, 0.5, 0.3365], ["H", 0.0, 0.8333, 0.3365], ["H", 0.0, 0.3333, 0.3365], ["Si", 0.9995, 0.4977, 0.0026], ["Si", 0.1627, 0.8282, 0.999], ["Si", 0.9921, 0.991, 0.9952], ["Si", 0.1718, 0.3318, 0.9994], ["Si", 0.3283, 0.6618, 0.9982], ["Si", 0.3286, 0.1622, 0.0067], ["Si", 0.4995, 0.4989, 0.9965], ["Si", 0.6634, 0.8283, 0.9979], ["Si", 0.4981, 0.9945, 0.9977], ["Si", 0.6679, 0.3303, 0.0075], ["Si", 0.8305, 0.6608, 0.9988], ["Si", 0.8432, 0.1739, 0.0005], ["C", 0.1659, 0.6662, 0.014], ["C", 0.3328, 0.9964, 0.0121], ["C", 0.1609, 0.1587, 0.0132], ["C", 0.3362, 0.4994, 0.0132], ["C", 0.4976, 0.8307, 0.0124], ["C", 0.499, 0.3311, 0.0125], ["C", 0.6657, 0.6634, 0.0127], ["C", 0.8317, 0.9987, 0.012], ["C", 0.6655, 0.1621, 0.0129], ["C", 0.8314, 0.4972, 0.015], ["C", 0.998, 0.8299, 0.0124], ["C", 0.0054, 0.335, 0.015], ["Si", 0.1669, 0.6664, 0.0541], ["Si", 0.3325, 0.9981, 0.0544], ["Si", 0.1642, 0.1642, 0.0543], ["Si", 0.3345, 0.5014, 0.0533], ["Si", 0.4998, 0.8324, 0.0531], ["Si", 0.4997, 0.3343, 0.0552], ["Si", 0.6661, 0.667, 0.0532], ["Si", 0.8333, 0.9989, 0.053], ["Si", 0.6666, 0.1648, 0.0546], ["Si", 0.8335, 0.5004, 0.0554], ["Si", 0.9989, 0.8329, 0.0531], ["Si", 0.0021, 0.334, 0.0546], ["C", 0.1667, 0.5, 0.0676], ["C", 0.3333, 0.8333, 0.0676], ["C", 0.1667, 1.0, 0.0676], ["C", 0.3333, 0.3333, 0.0676], ["C", 0.5, 0.6667, 0.0676], ["C", 0.5, 0.1667, 0.0676], ["C", 0.6667, 0.5, 0.0676], ["C", 0.8333, 0.8333, 0.0676], ["C", 0.6667, 1.0, 0.0676], ["C", 0.8333, 0.3333, 0.0676], ["C", 0.0, 0.6667, 0.0676], ["C", 0.0, 0.1667, 0.0676], ["Si", 0.1667, 0.5, 0.1084], ["Si", 0.3333, 0.8333, 0.1084], ["Si", 0.1667, 1.0, 0.1084], ["Si", 0.3333, 0.3333, 0.1084], ["Si", 0.5, 0.6667, 0.1084], ["Si", 0.5, 0.1667, 0.1084], ["Si", 0.6667, 0.5, 0.1084], ["Si", 0.8333, 0.8333, 0.1084], ["Si", 0.6667, 1.0, 0.1084], ["Si", 0.8333, 0.3333, 0.1084], ["Si", 0.0, 0.6667, 0.1084], ["Si", 0.0, 0.1667, 0.1084], ["C", 0.1667, 0.6667, 0.122], ["C", 0.3333, 0.0, 0.122], ["C", 0.1667, 0.1667, 0.122], ["C", 0.3333, 0.5, 0.122], ["C", 0.5, 0.8333, 0.122], ["C", 0.5, 0.3333, 0.122], ["C", 0.6667, 0.6667, 0.122], ["C", 0.8333, 0.0, 0.122], ["C", 0.6667, 0.1667, 0.122], ["C", 0.8333, 0.5, 0.122], ["C", 0.0, 0.8333, 0.122], ["C", 0.0, 0.3333, 0.122], ["Si", 0.1667, 0.6667, 0.1626], ["Si", 0.3333, 0.0, 0.1626], ["Si", 0.1667, 0.1667, 0.1626], ["Si", 0.3333, 0.5, 0.1626], ["Si", 0.5, 0.8333, 0.1626], ["Si", 0.5, 0.3333, 0.1626], ["Si", 0.6667, 0.6667, 0.1626], ["Si", 0.8333, 0.0, 0.1626], ["Si", 0.6667, 0.1667, 0.1626], ["Si", 0.8333, 0.5, 0.1626], ["Si", 0.0, 0.8333, 0.1626], ["Si", 0.0, 0.3333, 0.1626], ["C", 1.0, 0.5, 0.176], ["C", 0.1667, 0.8333, 0.176], ["C", 0.0, 0.0, 0.176], ["C", 0.1667, 0.3333, 0.176], ["C", 0.3333, 0.6667, 0.176], ["C", 0.3333, 0.1667, 0.176], ["C", 0.5, 0.5, 0.176], ["C", 0.6667, 0.8333, 0.176], ["C", 0.5, 1.0, 0.176], ["C", 0.6667, 0.3333, 0.176], ["C", 0.8333, 0.6667, 0.176], ["C", 0.8333, 0.1667, 0.176], ["Si", 1.0, 0.5, 0.2168], ["Si", 0.1667, 0.8333, 0.2168], ["Si", 0.0, 0.0, 0.2168], ["Si", 0.1667, 0.3333, 0.2168], ["Si", 0.3333, 0.6667, 0.2168], ["Si", 0.3333, 0.1667, 0.2168], ["Si", 0.5, 0.5, 0.2168], ["Si", 0.6667, 0.8333, 0.2168], ["Si", 0.5, 1.0, 0.2168], ["Si", 0.6667, 0.3333, 0.2168], ["Si", 0.8333, 0.6667, 0.2168], ["Si", 0.8333, 0.1667, 0.2168], ["C", 0.1667, 0.6667, 0.2304], ["C", 0.3333, 0.0, 0.2304], ["C", 0.1667, 0.1667, 0.2304], ["C", 0.3333, 0.5, 0.2304], ["C", 0.5, 0.8333, 0.2304], ["C", 0.5, 0.3333, 0.2304], ["C", 0.6667, 0.6667, 0.2304], ["C", 0.8333, 0.0, 0.2304], ["C", 0.6667, 0.1667, 0.2304], ["C", 0.8333, 0.5, 0.2304], ["C", 0.0, 0.8333, 0.2304], ["C", 0.0, 0.3333, 0.2304], ["H", 0.1667, 0.6667, 0.2534], ["H", 0.3333, 0.0, 0.2534], ["H", 0.1667, 0.1667, 0.2534], ["H", 0.3333, 0.5, 0.2534], ["H", 0.5, 0.8333, 0.2534], ["H", 0.5, 0.3333, 0.2534], ["H", 0.6667, 0.6667, 0.2534], ["H", 0.8333, 0.0, 0.2534], ["H", 0.6667, 0.1667, 0.2534], ["H", 0.8333, 0.5, 0.2534], ["H", 0.0, 0.8333, 0.2534], ["H", 0.0, 0.3333, 0.2534], ["O", 0.8304, 0.1714, 0.6233], ["N", 0.438, 0.6296, 0.7479], ["O", 0.3834, 0.2929, 0.7469], ["O", 0.9876, 0.4883, 0.6237], ["O", 0.16, 0.8983, 0.7465], ["N", 0.7509, 0.6904, 0.9065], ["Y", 0.3084, 0.4115, 0.6587], ["Y", 0.1142, 0.4462, 0.9404], ["N", 0.5232, 0.6286, 0.6805], ["O", 0.4228, 0.6594, 0.9071], ["O", 0.9392, 0.6525, 0.7944], ["N", 0.8292, 0.6424, 0.9623], ["Ga", 0.6321, 0.1202, 0.8863], ["O", 0.9187, 0.3585, 0.7961], ["N", 0.3193, 0.6572, 0.9615], ["N", 0.9269, 0.3543, 0.678], ["O", 0.7233, 0.2316, 0.8548], ["Y", 0.6073, 0.4433, 0.9223], ["O", 0.2706, 0.2707, 0.8417], ["Y", 0.6906, 0.1783, 0.8116], ["Y", 0.2805, 0.4509, 0.8694], ["Y", 0.9651, 0.7764, 0.8778], ["O", 0.2794, 0.9919, 0.6762], ["Ga", 0.4786, 0.6431, 0.946], ["Y", 0.4618, 0.1787, 0.6562], ["Y", 0.3906, 0.2546, 0.7969], ["O", 0.3811, 0.2839, 0.9037], ["Y", 0.9366, 0.7364, 0.7238], ["N", 0.3383, 0.6555, 0.6301], ["N", 0.7362, 0.0141, 0.8941], ["Ga", 0.0615, 0.5149, 0.7], ["O", 0.2848, 0.6392, 0.8447], ["O", 0.1577, 0.098, 0.7946], ["Y", 0.7382, 0.58, 0.8214], ["N", 0.7771, 0.8496, 0.7325], ["O", 0.0761, 0.1788, 0.7334], ["O", 0.0005, 0.9296, 0.6936], ["O", 0.3662, 0.2863, 0.6856], ["O", 0.0023, 0.0084, 0.6247], ["Y", 0.8328, 0.4381, 0.7628], ["Y", 0.4284, 0.637, 0.8079], ["Ga", 0.7457, 0.8813, 0.8144], ["O", 0.7696, 0.2184, 0.7373], ["O", 0.9867, 0.5013, 0.968], ["Y", 0.5722, 0.4549, 0.709], ["O", 0.9053, 0.564, 0.8528], ["Ga", 0.4181, 0.6603, 0.7087], ["O", 0.4282, 0.0819, 0.8156], ["O", 0.2471, 0.4175, 0.7927], ["O", 0.7229, 0.5581, 0.7444], ["O", 0.43, 0.9889, 0.8865], ["Ga", 0.9811, 0.3303, 0.6418], ["Y", 0.0651, 0.5587, 0.8204], ["N", 0.5045, 0.4884, 0.9601], ["Y", 0.7562, 0.8401, 0.6862], ["Y", 0.6285, 0.7626, 0.8763], ["O", 0.7013, 0.2886, 0.9108], ["Ga", 0.7581, 0.2221, 0.6978], ["O", 0.6449, 0.364, 0.7982], ["Y", 0.829, 0.5051, 0.6561], ["O", 0.7837, 0.6349, 0.6871], ["N", 0.8343, 0.0651, 0.7985], ["N", 0.6564, 0.7005, 0.795], ["Y", 0.2567, 0.7576, 0.7476], ["O", 0.1871, 0.8378, 0.6236], ["Ga", 0.5207, 0.682, 0.6412], ["O", 0.6461, 0.3118, 0.6882], ["Y", 0.2896, 0.7941, 0.6611], ["N", 0.9819, 0.9798, 0.9584], ["Y", 0.2818, 0.1137, 0.8685], ["O", 0.3256, 0.1882, 0.6245], ["N", 0.061, 0.2954, 0.9037], ["O", 0.4994, 0.9975, 0.9622], ["Y", 0.2122, 0.0898, 0.7163], ["O", 0.506, 0.5649, 0.8478], ["Ga", 0.9948, 0.6583, 0.9458], ["O", 0.6611, 0.3339, 0.626], ["O", 0.2581, 0.7632, 0.7957], ["O", 0.3672, 0.8006, 0.7056], ["O", 0.8526, 0.2043, 0.9664], ["N", 0.6827, 0.8512, 0.6288], ["Y", 0.3702, 0.8755, 0.8409], ["N", 0.0384, 0.5766, 0.7362], ["Y", 0.3128, 0.8075, 0.9274], ["Y", 0.1677, 0.1695, 0.9318], ["O", 0.056, 0.3791, 0.8483], ["O", 0.2272, 0.4883, 0.6983], ["O", 0.0623, 0.6687, 0.6763], ["O", 0.8171, 0.8054, 0.8453], ["O", 0.4977, 0.503, 0.6259], ["Y", 0.0642, 0.2307, 0.8149], ["N", 0.6566, 0.8193, 0.9603], ["O", 0.6969, 0.0373, 0.6805], ["O", 0.139, 0.3268, 0.6253], ["O", 0.8601, 0.6802, 0.626], ["N", 0.078, 0.6469, 0.9113], ["Y", 0.9133, 0.402, 0.8815], ["O", 0.1701, 0.825, 0.9636], ["N", 0.1784, 0.3192, 0.9643], ["O", 0.5728, 0.8709, 0.832], ["N", 0.0655, 0.0235, 0.8897], ["Ga", 0.6436, 0.699, 0.7555], ["Y", 0.7069, 0.0356, 0.9414], ["Y", 0.0511, 0.8803, 0.6515], ["O", 0.5061, 0.0111, 0.6275], ["Ga", 0.9427, 0.1036, 0.8899], ["O", 0.1615, 0.8792, 0.8457], ["Y", 0.1219, 0.8845, 0.7977], ["Ga", 0.8169, 0.7969, 0.9431], ["Y", 0.8596, 0.0726, 0.7501], ["Y", 0.2462, 0.3927, 0.7465], ["Ga", 0.6758, 0.0139, 0.6414]]}, "definitions": "The barrier for holes is the channel's valence edge less the insulator's, and that for electrons is the insulator's conduction edge less the channel's. By our own rule, the glass's valence edge passes over one filled level for every 20 anions, which in oxides usually puts it 0.2 to 0.7 eV under the highest, and with nitrogen can put it further. Its conduction edge passes over up to as many empty levels that are spread over fewer than ten atoms.", "run_times": ["r²SCAN and HSE06 on the channel's crystal (8 atoms): 8 s on 16 vCPUs (Intel Xeon).", "melt, quench and vibrations of the glass with PET-MAD, 6 runs (106 atoms): 894 to 1,851 s each on 4 vCPUs (AMD EPYC, Intel Xeon).", "r²SCAN relaxation of the glass in the DFT code, 6 runs (106 atoms): 203 to 1,067 s each on 16 vCPUs (Intel Xeon).", "levels of the glass in the DFT code, once with HSE06 and twice with dielectric-dependent PBE0, 6 runs (106 atoms): 398 to 721 s each on 16 vCPUs (Intel Xeon).", "melt and quench of the insulator on the channel with PET-MAD, 10 runs (280 atoms): 864 to 1,593 s each on 16 vCPUs (AMD EPYC, Intel Xeon).", "r²SCAN relaxation of the stack in the DFT code, 10 runs (376 atoms): 306 to 758 s each on 16 vCPUs (Intel Xeon)."]}